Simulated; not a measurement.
{"reaction": "Ir(acac)(CO)2 → Ir(CO)2 + acac", "what": "Loss of acac from (acetylacetonato)dicarbonyliridium as a radical, in the gas", "ligands": {"acac": "acetylacetonato", "CO": "carbonyl"}, "about": "Each species is calculated as one uncharged molecule in vacuum, in its lowest form found, whatever its form in a real solid, liquid or vapour. Molecules are chosen to fill series, and some have never been made.", "series": ["Loss of acac from M(acac)(CO)2 as a radical, in the gas", "Loss of X from Ir(CO)2X as a radical, in the gas"], "method": {"program": "The DFT code, in Gaussian basis sets, with all electrons and scalar relativity (X2C).", "structures": "Shapes, conformers and spins were searched with the learned potential OrbMol-v2. The lowest few of each spin were then relaxed in PBE0-D3(BJ), which also gave the harmonic vibrations. That used x2c-TZVPPall on C and H, and the energies' basis on other atoms.", "energies": "Single points on those structures, each with a search for lower electronic states, in x2c-TZVPPall (quadruple zeta from K on) with added diffuse functions, and with no counterpoise correction. Open shells are unrestricted, and so is a singlet where that lowers it. Each species has the spin that is lowest in ωB97M-V, which is the main method. ωB97M(2) is a double hybrid. Its second-order term can fail badly for a partly filled d shell, above all in the first row.", "CCSD(T)": "On restricted Hartree–Fock orbitals, in x2c-TZVPPall, plus MP2's change on going to x2c-QZVPPall with added diffuse functions. Hf to Hg instead have cc-pwCVTZ-PP and cc-pwCVQZ-PP, with core potentials. The valence is correlated, with any shells just under it, and the rest is frozen. It isn't extrapolated to a complete basis.", "thermal_terms": "An ideal gas at 1 bar, of rigid rotors with PBE0-D3(BJ)'s unscaled harmonic vibrations. The entropy of modes under about 100 cm⁻¹ is damped by Grimme's formula. Only one conformer counts, so entropies and free energies of floppy molecules are rough. All the methods share these terms, and the spin–orbit shift.", "charges_and_bond_orders": "Intrinsic charges and spin populations come from the DFT code's own form of intrinsic atomic orbitals, and bond orders are Wiberg–Mayer indices in similar orbitals.", "spin_orbit_coupling": "Its shift is that of self-consistent two-component PBE0, in a triple-zeta basis with spin–orbit core potentials on heavy atoms. A light degenerate radical has its first-order lowering instead, and a free F, Cl or Br atom has its hydride's shift plus that lowering (an atom's from the DFT code's built-in PBE atom)."}, "check_against_measurements": "This reaction counts as unchecked, as the check had too few cases like it. On 30 measured transition metals' bond enthalpies (nearly all to F, Cl or methyl, and none of them to Zr or Hf), ωB97M-V is off by a mean of 18 kJ/mol (4.8%), and passes the marks that were set beforehand.", "check_of_the_search": "Of 139 random reactions that were searched again, with 2.5 times the effort and other random starts, 0 of 263 species and 2 of 32 saddles came out over 4 kJ/mol lower. The largest fall in a barrier was 41 kJ/mol (13%). The reaction enthalpies moved by a mean of 0.1 kJ/mol (0.04%). That leaves out 1 whose repeat hadn't ended.", "doubts": ["Some of these results are doubtful; see the notes after them."], "products_less_reactants": {"enthalpy_at_298_K_kJ_per_mol": {"ωB97M-V": 417.6, "PBE0-D3(BJ)": 432.6, "r²SCAN-D4": 447.3, "ωB97M(2)": 456.2, "CCSD(T)": 439.6}, "agreement": "The 5 values agree on its sign. They span 39 kJ/mol, or 9% of ωB97M-V's.", "its_parts_kJ_per_mol": {"ωB97M-V electronic energy": 460.9, "spin–orbit shift": -30.1, "PBE0-D3(BJ) zero-point energy": -17.7, "heating to 298 K": 4.5}, "PBE0-D3(BJ)_entropy_at_298_K_J_per_mol_K": 209, "ωB97M-V_Gibbs_energy_at_1_bar_kJ_per_mol": {"298 K": 355, "500 K": 312, "700 K": 270}, "D3(BJ)_dispersion's_part_of_PBE0's_value_kJ_per_mol": 14.1}, "the_broken_bond_in_PBE0-D3(BJ)": {"ligand": "acac", "binds": "by 2 of its 2 possible donor atoms", "distances_Å": {"Ir–O": [2.024, 2.024]}, "sum_of_those_bonds'_orders": 0.68, "ligand's_intrinsic_charge_e": -0.47, "ligand's_Bader_charge_e": -0.58, "electronic_energy_to_part_the_unrelaxed_fragments_kJ_per_mol": 595, "their_relaxation_afterwards_kJ_per_mol": {"the rest": -56, "the ligand": -64}}, "ceilings_on_the_rate": {"method": "A rough ceiling, as no path was searched: the equilibrium constant, times the rate at which the two products would rejoin if every collision of hard spheres 5 Å across did so, and at most kT/h. A barrier to rejoining, a change of spin or the need to line up makes the real rate lower, perhaps by powers of ten. It's the forward rate alone, in the high-pressure limit, so a small molecule at a reactor's pressure can be far slower, and a surface far faster. The rates aren't checked against measurements, and an error of 10 kJ/mol changes one 8-fold at 300 °C. The methods share their entropies, whose error can be tenfold too, and isn't in the spread.", "200 °C": {"log10_of_the_rate_per_s": {"ωB97M-V": -25.5, "PBE0-D3(BJ)": -27.1, "r²SCAN-D4": -28.7, "ωB97M(2)": -29.7, "CCSD(T)": -27.9}, "spread_across_methods_in_powers_of_ten": 4.3, "in_ωB97M-V": {"set_by": "the products' parting", "ΔH_kJ_per_mol": 418, "log10_of_the_prefactor_of_exp(−ΔH/RT)_per_s": 20.7}}, "300 °C": {"log10_of_the_rate_per_s": {"ωB97M-V": -17.4, "PBE0-D3(BJ)": -18.8, "r²SCAN-D4": -20.1, "ωB97M(2)": -20.9, "CCSD(T)": -19.4}, "spread_across_methods_in_powers_of_ten": 3.5, "in_ωB97M-V": {"set_by": "the products' parting", "ΔH_kJ_per_mol": 418, "log10_of_the_prefactor_of_exp(−ΔH/RT)_per_s": 20.6}}, "400 °C": {"log10_of_the_rate_per_s": {"ωB97M-V": -11.8, "PBE0-D3(BJ)": -13.0, "r²SCAN-D4": -14.1, "ωB97M(2)": -14.8, "CCSD(T)": -13.5}, "spread_across_methods_in_powers_of_ten": 3.0, "in_ωB97M-V": {"set_by": "the products' parting", "ΔH_kJ_per_mol": 417, "log10_of_the_prefactor_of_exp(−ΔH/RT)_per_s": 20.6}}}, "species": [{"species": "Ir(acac)(CO)2", "name": "(acetylacetonato)dicarbonyliridium", "formula": "C7H7IrO4", "spin": "singlet", "spins_tried": ["singlet", "triplet"], "starts_relaxed": {"by the learned potential": 30, "by DFT, until clearly higher": 3}, "in_PBE0-D3(BJ)": {"bonds_to_the_centre": [{"ligand": "acac", "count": 1, "binds": "by 2 of its 2 possible donor atoms", "distances_Å": {"Ir–O": [2.024, 2.024]}, "sum_of_those_bonds'_orders": 0.68, "ligand's_intrinsic_charge_e": -0.47}, {"ligand": "CO", "count": 2, "distances_Å": {"Ir–C": 1.832}, "bond_order": 1.16, "relaxed_force_constant_N_per_m": 454, "ligand's_intrinsic_charge_e": -0.04}], "angles_degrees": {"C–Ir–C": [89], "C–Ir–O": [91, 180], "O–Ir–O": [88]}, "centre's_charge_e": {"intrinsic": 0.55, "Bader": 0.84}, "dipole_moment_D": 4.69, "highest_filled_level_eV": -6.84, "orbital_gap_eV": 5.11, "zero_point_energy_kJ_per_mol": 345.7, "entropy_at_298_K_J_per_mol_K": 473, "strongest_harmonic_infrared_bands_[cm⁻¹,km/mol]": [[1442, 112], [1590, 408], [1640, 514], [2099, 1023], [2169, 899]], "atoms_Å": "Ir 0.000 0.000 0.000; C 2.951 -2.789 -1.448; C 2.173 -1.515 -1.368; O 1.278 -1.499 -0.464; C 2.457 -0.470 -2.243; C 1.796 0.756 -2.256; C 2.190 1.806 -3.245; O 0.848 1.092 -1.478; H 3.706 -2.763 -2.231; H 3.431 -2.977 -0.486; H 2.264 -3.618 -1.632; H 3.247 -0.621 -2.964; H 2.490 2.708 -2.710; H 1.322 2.068 -3.853; H 3.001 1.480 -3.892; C -0.758 -1.000 1.335; O -1.226 -1.629 2.166; C -1.151 1.365 0.409; O -1.866 2.220 0.660"}}, {"species": "Ir(CO)2", "name": "dicarbonyliridium", "formula": "C2IrO2", "spin": "doublet", "⟨S²⟩_in_ωB97M-V": 0.754, "starts_relaxed": {"by the learned potential": 16, "by DFT, until clearly higher": 6}, "in_PBE0-D3(BJ)": {"bonds_to_the_centre": [{"ligand": "CO", "count": 2, "distances_Å": {"Ir–C": 1.907}, "bond_order": 0.9, "relaxed_force_constant_N_per_m": 294, "ligand's_intrinsic_charge_e": -0.01}], "angles_degrees": {"C–Ir–C": [180]}, "centre's_charge_e": {"intrinsic": 0.02, "Bader": 0.24}, "centre's_intrinsic_spin_population": 1.06, "dipole_moment_D": 0.0, "highest_filled_level_eV": -6.59, "orbital_gap_eV": 3.29, "zero_point_energy_kJ_per_mol": 42.4, "entropy_at_298_K_J_per_mol_K": 309, "strongest_harmonic_infrared_bands_[cm⁻¹,km/mol]": [[419, 161], [2113, 2260]], "atoms_Å": "Ir 0.000 0.000 0.000; C -1.595 0.411 0.961; O -2.544 0.655 1.533; C 1.595 -0.411 -0.962; O 2.544 -0.655 -1.534"}}, {"species": "acac", "name": "the neutral radical of the acetylacetonato ligand", "formula": "C5H7O2", "smiles": "CC(=O)C=C(C)[O]", "spin": "doublet", "⟨S²⟩_in_ωB97M-V": 0.77}], "notes_on_the_results": {"doubts": ["Ir(CO)2 has a degenerate ground state, whose spin–orbit lowering (about 42 kJ/mol to first order) is treated only roughly, and may be missed in part or wholly. Every method shares that error."]}, "run_times": ["search over shapes, conformers and spins, with the learned potential OrbMol-v2, 3 runs (5 to 19 atoms): 24 to 103 s each on 4 vCPUs (AMD EPYC).", "PBE0-D3(BJ) relaxations and vibrations, in the DFT code (19 atoms): 833 s on 8 vCPUs (AMD EPYC).", "single points in four functionals, with PBE0's charges and bond orders, in the DFT code (19 atoms): 225 s on 8 vCPUs (AMD EPYC).", "PBE0-D3(BJ) relaxations and vibrations, in the DFT code, 2 runs (5 to 14 atoms): 62 to 2,210 s each on 4 vCPUs (AMD EPYC).", "single points in four functionals, with PBE0's charges and bond orders, in the DFT code, 2 runs (5 to 14 atoms): 60 to 365 s each on 4 vCPUs (AMD EPYC).", "PBE0 single points without and with spin–orbit coupling, in the DFT code (19 atoms): 18 s on 8 vCPUs (AMD EPYC).", "CCSD(T) in a triple-zeta basis, and MP2 in a quadruple-zeta one, in the DFT code (19 atoms): 33 s on one H200.", "PBE0 single points without and with spin–orbit coupling, in the DFT code, 2 runs (5 to 14 atoms): 34 to 97 s each on 4 vCPUs (AMD EPYC).", "CCSD(T) in a triple-zeta basis, and MP2 in a quadruple-zeta one, in the DFT code (5 atoms): 175 s on 8 vCPUs (AMD EPYC).", "CCSD(T) in a triple-zeta basis, and MP2 in a quadruple-zeta one, in the DFT code (14 atoms): 330 s on 16 vCPUs (AMD EPYC).", "PBE0-D3(BJ) single points of the two unrelaxed fragments, in the DFT code (5 atoms): 16 s on 8 vCPUs (AMD EPYC)."]}